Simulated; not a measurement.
{"formula": "Mg3InAl", "space_group": "Pnma", "property": "Bader charges", "method": {"name": "r²SCAN, with Bader's analysis of the density", "program": "our DFT code", "known_error": "In our tests on over 100 crystals, our DFT code's and VASP's mean charges of an element differed by 0.01 e in the median, and by about 0.3 e at most, in perchlorates, where our DFT code's match a calculation with all the electrons."}, "notes": ["Sites are numbered by element in the order of the structure's list, and are given only where an element's atoms differ by 0.05 e or more.", "A Bader charge is not an oxidation state: in a salt it's usually smaller, and in an alloy it also counts how the atoms share the space.", "Our own script averages the atoms' charges, and gives any maximum of the density on a bond between two like atoms of a non-metal or metalloid to those atoms.", "Electrons between the atoms, as in an electride, count as an atom's unless the density has a maximum there."], "structure": {"cell": {"a": 6.229, "b": 4.358, "c": 15.449}, "sites": [["Mg", "4c", 0.1174, 0.25, 0.1445], ["Mg", "4c", 0.1302, 0.25, 0.5477], ["Mg", "4c", 0.1317, 0.25, 0.7549], ["In", "4c", 0.1201, 0.25, 0.3514], ["Al", "4c", 0.1143, 0.25, 0.9522]], "relaxed_in": "r²SCAN", "starting_structure": "a calculated one from the Alexandria database"}, "values": {"mean_charges_e": {"Mg": 1.33, "In": -2.55, "Al": -1.44}, "charges_of_unlike_sites_e": {"Mg1": 1.38, "Mg2": 1.4, "Mg3": 1.21}, "mean_basin_volumes_Å3": {"Mg": 8.7, "In": 46.0, "Al": 32.7}}, "ground_state": {"method": "r²SCAN", "program": "our DFT code", "energy_above_hull_meV_per_atom": 35, "magnetic_order": "none"}, "run_times": {"this_property": ["Our DFT code, r²SCAN single point with Bader charges (20 atoms, 216 k-points): 11 s on 16 vCPUs (AMD EPYC)."]}}